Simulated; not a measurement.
{"formula": "MgNbIr2", "space_group": "I4/mmm", "property": "orbital make-up of the electronic states", "method": {"name": "r²SCAN, with Löwdin's projections of the states", "program": "our DFT code", "known_error": "In our tests on 61 crystals, our DFT code and VASP agreed within 0.05 eV on a centre and 1 point on a share nine times in ten, but another choice of orbitals often changes a share by 10 to 60% of itself, and typically moves a centre by 0.1 eV, or by 0.3 for an early metal's d and 0.7 for a metal's p."}, "notes": ["Our DFT code projects the states on free atoms' orbitals, made orthogonal by Löwdin's method, and our own script averages over energy, so counts and shares are approximate.", "A shell's centre is the mean energy of the middle 80% of its filled states, over all its element's atoms, and its marks are the means around their 10% and 90% points. Its count includes its share of the bonds, so a formally empty shell has one too.", "Energies are from the Fermi level, and states are counted down to −12 eV, or −17 for Nb 4d. A shell may have gaps between its marks, so its centre is a mean and needn't be a level. Weight in a distant band can pull a mark far out, and the centre too.", "Densities of states are of both spins, and are converged to about 5%, except beside narrow peaks and in dips. Those at the Fermi level are averaged over about 0.1 eV, so beside a steep edge they take in its tail.", "The rest of the states lies in shells that aren't named, such as most elements' outer s, or in no orbital, as between the atoms. Most metals' empty p shells aren't projected on, so their neighbours' counts and shares take in part of that weight.", "These states are calculated without spin–orbit coupling, which would split Ir 5d."], "caution": "The crystal's structure or ground state is in some doubt; see the notes after the results.", "values": {"filled_shells": {"Nb 4d": {"electrons_per_atom": 4.2, "centre_eV": -3.65, "lower_mark_eV": -5.8, "upper_mark_eV": -1.1}, "Ir 5d": {"electrons_per_atom": 8.1, "centre_eV": -3.38, "lower_mark_eV": -5.3, "upper_mark_eV": -1.5}}, "states_at_the_fermi_level_per_eV_per_atom": 0.26, "mean_states_per_eV_per_atom_in_ranges_from_the_fermi_level": {"−1.5 to 0 eV": 0.43, "−0.3 to 0 eV": 0.26, "0 to 0.3 eV": 0.3, "0 to 1.5 eV": 0.77}, "shares_at_the_fermi_level_percent": {"Ir 5d": 41, "Nb 4d": 38, "the rest": 22}, "states_at_the_fermi_level_per_eV_per_atom_of_its_element": {"Nb 4d": 0.39, "Ir 5d": 0.21}}, "structure": {"cell": {"a": 4.21, "c": 6.973}, "sites": [["Mg", "2a", 0, 0, 0], ["Nb", "2b", 0, 0, 0.5], ["Ir", "4d", 0, 0.5, 0.25]], "relaxed_in": "r²SCAN", "starting_structure": "a calculated one from the Alexandria database"}, "ground_state": {"method": "r²SCAN", "program": "our DFT code", "energy_above_hull_meV_per_atom": 0, "magnetic_order": "none", "kind_of_order_is_decided_in_this_method": false}, "notes_on_the_results": {"notes": ["Within 1.5 eV of the Fermi level the density of states, per eV and atom and averaged over about 0.1 eV, is highest (1.54) at the upper end of that range. Within 1.5 eV of the Fermi level it is lowest (0.25) at −0.10 eV.", "The remaining notes are on the crystal's structure and ground state.", "The crystal's relaxation began in space group Fm-3m with 4 atoms in the primitive cell, and didn't keep that symmetry.", "A rougher run with a net moment of 1 μB held in the primitive cell lay 7.6 meV per atom lower, so a state with moments probably lies lower."]}, "run_times": {"this_property": ["Our DFT code, r²SCAN single point with density of states (8 atoms, 405 k-points, 2,560-point k-mesh for the density of states): 14 s on 16 vCPUs (AMD EPYC)."]}}